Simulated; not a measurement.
{"formula": "Sc4Co2Ni", "space_group": "R-3m", "property": "altermagnetism and spin splitting", "method": {"name": "r²SCAN", "program": "dft", "known_error": "Its classing of a given order agreed with a second analysis for all 137 antiferromagnets in our tests, so it is as sure as the calculated order and structure."}, "notes": ["The remaining notes are on the crystal's structure and ground state.", "r²SCAN puts the magnetic metals Cr, Fe and Co too low in energy beside many of their compounds, so one that has been made can seem unstable, most of all where that element is among its competing phases."], "caution": "The crystal's structure or ground state is in some doubt; see the notes after the results.", "structure": {"cell": {"a": 4.393, "c": 21.44}, "sites": [["Sc", "6c", 0, 0, 0.1271], ["Sc", "6c", 0, 0, 0.3785], ["Co", "6c", 0, 0, 0.2541], ["Ni", "3a", 0, 0, 0]], "relaxed_in": "r²SCAN", "starting_structure": "a calculated one from the Alexandria database"}, "values": {"is_altermagnet": false, "largest_spin_moment_within_a_sphere_μB": 0.74}, "ground_state": {"method": "r²SCAN", "program": "dft", "energy_above_hull_meV_per_atom": 94, "magnetic_order": "antiferromagnetic"}, "notes_on_the_results": {"notes": ["In the calculated order, spins are opposed in 2/3 of the Co–Co pairs at 4.24 Å and in 2/3 at 4.39 Å. The real crystal's pattern can be another.", "It isn't an altermagnet, since a translation takes one spin's atoms to the other's, which makes the two spins' bands the same at every k-point. None of the orders that were searched is one.", "The remaining notes are on the crystal's structure and ground state.", "Only some starts reach its moments, and DFT often gives such a metal moments that the real one lacks, so this one's may not be real."]}}